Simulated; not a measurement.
{"formula": "Rb5GaAs2", "space_group": "R-3m", "property": "band gap", "method": {"name": "HSE06, without phonons or spin–orbit coupling", "program": "dft", "known_error": "In our tests HSE06 closed several narrow gaps, of up to 0.3 eV, and an optical one of 0.75 eV. A zero can also be false where the real crystal has a lower symmetry."}, "values": {"band_gap_eV": 0.0}, "structure": {"cell": {"a": 5.845, "c": 46.337}, "sites": [["Rb", "3a", 0, 0, 0], ["Rb", "6c", 0, 0, 0.1369], ["Rb", "6c", 0, 0, 0.2508], ["Ga", "3b", 0, 0, 0.5], ["As", "6c", 0, 0, 0.4511]], "relaxed_in": "r²SCAN+rVV10", "starting_structure": "a calculated one from the Alexandria database"}, "ground_state": {"method": "r²SCAN+rVV10", "program": "dft", "energy_above_hull_meV_per_atom": 133, "band_gap_eV": 0.0, "magnetic_order": "none"}, "run_times": {"this_property": ["HSE06 single point with band energies (8 atoms, 49 k-points, bands at 4 k-points): 31 s on 16 vCPUs (Intel Xeon)."]}}